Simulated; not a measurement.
{"step": "SiHCl2* → SiHCl* + Cl*", "face": "NbSi₂(10-12)", "about": "Part of a network of reactions for the thermal atomic layer deposition of NbSi2 on itself. The slab was cut from the crystal at rev-vdW-DF2's lattice (a = 4.810, c = 6.607 Å), and is 7.6 Å thick, with its lowest 52% of atoms held and Si outermost. In rev-vdW-DF2 it had the lowest surface energy, by only 1 to 3%, of 24 endings of 6 low-index faces that aren't polar, each in its smallest cell, at chemical potentials midway between those of the film's equilibria with its two neighbouring solids. In rev-vdW-DF2's tests of this slab with Cl, CO and an adatom, a finer k-mesh than the energies' moved an energy of adsorption by up to 0.006 eV (0.5%), a wider cell (where the site was the same) by 0.01 eV (1.0%), and more held layers by 0.03 eV (2.5%), where the percentages are of those energies' mean size.", "method": "Plane-wave PAW DFT in our DFT code. rev-vdW-DF2 made the structures and vibrations, from starts that learned potentials proposed, and r²SCAN+rVV10, optB88-vdW and RPBE are single points on those structures. optB88-vdW is close kin to rev-vdW-DF2, so their agreement shows little, and RPBE has no dispersion, so it binds large fragments too weakly. A star marks what is adsorbed. Each fragment is alone in its cell on a clean face, where a film that grows is crowded and rough. Energies are electronic, with no zero-point energy unless they say so. The slab is Nb27Si60, with its lowest 45 atoms held, in a cell of 1.53 nm² by 25 Å, with a dipole correction. Its k-mesh is 2×2 shifted for structures and 3×3 shifted for energies, which are extrapolated from a Gaussian smearing of 0.2 eV. Each energy had a search for lower electronic states. rev-vdW-DF2's also tested for a magnet, and the other methods have spin only where it found one. Wavenumbers are with the slab held still, so by the reduced mass the stretch of a bond to one of its atoms is too low, by up to about half where that atom is much the lighter. Reactants and products are each at their lowest found, and apart, from runs that aren't among those timed here. Atoms count as bonded within 1.22 times the sum of their covalent radii plus 0.1 Å, and hollows of different stacking aren't told apart.", "search": "The learned potential PET-MAD began 18 scans and 40 guesses with the bonds half made, and refined the lowest, which it also tried at 24 other places. Another learned potential climbed from 32 copies of the lowest tops. DFT tried 3 of the lowest paths, and a lower one may exist. Moves between sites and conformers are taken to be faster than the step. One calculator jumped between all these structures, which is the likely cause of any warning on its trajectory's energy.", "known_errors": ["Against 15 barriers of small molecules on Ru, Rh, Ir and NiAl, derived from measurements (three are those of functionals that match molecular beams, one of them RPBE), the mean absolute error was 0.41 eV (46% of the mean size) in rev-vdW-DF2, 0.50 (55%) in r²SCAN+rVV10, 0.35 (39%) in optB88-vdW and 0.16 (18%) in RPBE. On average rev-vdW-DF2 put the 7 from the gas 0.56 eV (77%) too low, the 5 splittings on the surface 0.29 eV (31%) too low and the 3 recombinations 0.28 eV (22%) too high. In rev-vdW-DF2, 29 differences between them of over 0.2 eV (0.87 on average) were 58% off, and 86% had the right sign. So rev-vdW-DF2 missed our pass mark (0.2 eV and 25%, with differences under 50% off and 85% right in sign). RPBE met it. Trends between faces are barely tested. No measured case had a halogen, a precursor or a large ligand, or was on Mo or a silicide.", "A random 162 steps were searched again on PET-MAD alone, about three times as hard and from another seed. In rev-vdW-DF2 its top was over 0.1 eV lower (about 14% of a typical barrier) in 24, and that much higher in 11. Only 10 of the lower ones were converged saddles that lead to the products, and those were at most 0.5 eV lower.", "As a test of the program alone, VASP made r²SCAN+rVV10 single points on the same structures for 1099 steps of smaller fragments without spin. Its barriers differed from our DFT code's by a mean 0.004 eV (0.6% of their mean size), and by at most 0.03."], "outcome": "The top is a saddle that was converged on DFT's forces, with a negative curvature along its mode. DFT relaxations from its two sides gave the structures before and after it. Those could stop at 0.05 eV/Å, so either may be a shelf and no true minimum.", "top_above_the_reactants_eV": {"rev-vdW-DF2": 0.09, "r²SCAN+rVV10": 0.17, "optB88-vdW": 0.22, "RPBE": 0.23, "range": "0.14 eV, 79% of their mean size (0.13 eV without RPBE)"}, "reaction_energy_eV": {"rev-vdW-DF2": -0.68, "r²SCAN+rVV10": -0.69, "optB88-vdW": -0.52, "RPBE": -0.63, "range": "0.17 eV, 27% of their mean size (0.17 eV without RPBE)", "signs": "agree"}, "rates": {"about": "By transition-state theory, at kT/h over the highest in free energy of the top and the two sides, with no tunnelling, diffusion or count of equivalent paths. Where two fragments meet, a constant is per site, and is to be multiplied by both coverages. The adsorbate's atoms vibrate harmonically on a rigid slab, with imaginary modes and those under 50 cm⁻¹ raised to that, which understates the entropy of what is loosely bound.", "°C": [200, 300, 400], "forward": {"rev-vdW-DF2_zero_point_change_to_the_top_eV": -0.02, "rev-vdW-DF2_prefactor_over_the_top_at_300_°C_per_s": "1.6e+12", "log10_rate_constant_per_s": {"rev-vdW-DF2": [11.5, 11.6, 11.7], "r²SCAN+rVV10": [10.6, 10.9, 11.1], "optB88-vdW": [10.1, 10.5, 10.8], "RPBE": [10.0, 10.4, 10.7], "range": [1.5, 1.2, 1.0], "range_without_RPBE": [1.4, 1.1, 0.9]}}, "backward": {"rev-vdW-DF2_zero_point_change_to_the_top_eV": 0.01, "rev-vdW-DF2_prefactor_over_the_top_at_300_°C_per_s": "3.1e+12", "log10_rate_constant_per_s": {"rev-vdW-DF2": [4.2, 5.6, 6.7], "r²SCAN+rVV10": [3.3, 4.9, 6.0], "optB88-vdW": [4.5, 5.9, 6.9], "RPBE": [3.2, 4.8, 6.0], "range": [1.3, 1.1, 0.9], "range_without_RPBE": [1.2, 1.0, 0.9]}}}, "in_rev-vdW-DF2": {"apart": {"SiHCl2*": "Si to 1 Nb and 1 Si; H to 1 Nb", "Cl*": "Cl to 1 Nb and 1 Si", "SiHCl*": "Si to 2 Nb and 2 Si; H to 1 Nb"}, "along_the_path": {"before": {"eV_against_the_top_on_the_structures_mesh": -0.03, "parting_Si2–Cl4_Å": 2.14, "bonded": "Si to 2 Nb and 1 Si; H to 1 Nb"}, "top": {"eV_against_the_top_on_the_structures_mesh": 0.0, "parting_Si2–Cl4_Å": 2.4, "bonded": "Si to 2 Nb and 1 Si; H to 1 Nb; Cl to 1 Si"}, "after": {"eV_against_the_top_on_the_structures_mesh": -0.64, "parting_Si2–Cl4_Å": 4.18, "bonded": "Si to 2 Nb and 2 Si; H to 1 Nb; Cl to 1 Nb and 1 Si"}}, "at_the_top": {"bonds_to_the_slab_Å": {"Si2–Nb(s)": [2.55, 2.7], "Si2–Si(s)": [2.62], "H3–Nb(s)": [1.94], "Cl4–Si(s)": [2.33]}, "own_bonds_Å": {"Cl1–Si2": 2.08, "Si2–H3": 1.64, "Si2–Cl4": 2.4}, "bader_charge_e": -0.75, "bader_charges_e": {"Cl1": -0.73, "Si2": 1.25, "H3": -0.6, "Cl4": -0.67}, "work_function_eV": {"clean": 4.98, "with_it": 5.03}, "d_band_centre_of_the_bonded_atoms_when_clean_eV": 0.6, "largest_move_of_a_slab_atom_Å": 0.13, "wavenumbers_cm-1": "28i 64 86 104 153 183 221 267 515 574 1357 1373", "structure_Å": "Cl1 0.00 0.00 2.40; Si2 -0.30 -1.17 0.70; H3 1.05 -2.08 0.78; Cl4 -1.25 -3.05 1.85; Nb(s) -1.60 -1.00 -1.50; Nb(s) 1.42 -2.16 -1.12; Si(s) -1.03 -3.41 -0.45"}}, "run_times": ["a search for a fragment's poses with the learned potential PET-MAD (91 atoms): 457 s on 16 vCPUs (AMD EPYC).", "a search for a step's saddles with the learned potential PET-MAD (91 atoms): 703 s on 16 vCPUs (AMD EPYC).", "rev-vdW-DF2 search for a saddle and its ends in our DFT code, with the learned potential PET-MAD choosing the steps, 2 runs (91 atoms): 640 to 815 s each on 16 vCPUs (AMD EPYC).", "rev-vdW-DF2 relaxation of a slab in our DFT code (87 atoms): 33 s on 16 vCPUs (AMD EPYC).", "rev-vdW-DF2 single point on a slab in our DFT code, with a search for lower electronic states, 3 runs (87 to 91 atoms): 16 to 306 s each on 16 vCPUs (AMD EPYC).", "r²SCAN+rVV10 single point on a slab in our DFT code, with a search for lower electronic states, 2 runs (87 to 91 atoms): 89 to 153 s each on 16 vCPUs (AMD EPYC).", "optB88-vdW single point on a slab in our DFT code, with a search for lower electronic states, 2 runs (87 to 91 atoms): 48 to 58 s each on 16 vCPUs (AMD EPYC).", "RPBE single point on a slab in our DFT code, with a search for lower electronic states, 2 runs (87 to 91 atoms): 24 to 48 s each on 16 vCPUs (AMD EPYC).", "searches for saddles and their ends with a learned potential, and not DFT (91 atoms): 17 s on one shared H100.", "rev-vdW-DF2 force constants of an adsorbate by finite differences in our DFT code (91 atoms): 464 s on 16 vCPUs (AMD EPYC)."]}